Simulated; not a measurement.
{"formula": "InGaF4", "space_group": "Cmcm", "property": "point defect", "of": {"defect": "F vacancy", "site_is_one_of": [["F", "4b", 0, 0.5, 0], ["F", "4c", 0, 0.0336, 0.25], ["F", "8f", 0, 0.1372, 0.5527]]}, "method": {"name": "r²SCAN supercell at one k-point, searched from several starting structures in PBEsol, corrected for its size, and set against HSE06's band edges", "program": "VASP 6.6.1, with our DFT code for the band edges and the permittivity, and pydefect 0.10.1 for the correction", "known_error": "Seven anion vacancies' levels were 0.6 eV from measured ones on average; formation energies were 0.5 eV off for Schottky and Frenkel pairs, nearly all in halides, and a like calculation of neutral oxygen vacancies was 0.8 eV off."}, "notes": ["Charges from +1 to −1 were calculated, in a supercell of 60 atoms whose images lie 10.2 Å apart. There, at one mean-value k-point, away from Γ, VASP relaxed eight defect structures with PBEsol, and then, with r²SCAN, the best at each charge that the defect held. A relaxation stops, often at its first step in the second functional, once it is predicted to gain under 4 meV more in the first or 8 meV in the second, and that gain is counted. One that runs out of steps may have up to 50 meV left. The size correction (after Kumagai and Oba) uses a static permittivity of 11 to 48 by axis.", "The remaining notes are on the crystal's structure and ground state.", "The gap of a halide in r²SCAN is typically 25 to 35% too narrow, by our tests."], "caution": "Some of these results are doubtful; see the notes after them.", "values": {"stable_charges": null, "transition_levels": null, "formation_energy_with_fermi_level_at_valence_band_top_eV": null, "formation_energy_with_fermi_level_in_mid_gap_eV": null}, "structure": {"cell": {"a": 3.829, "b": 13.172, "c": 7.503}, "sites": [["In", "4c", 0, 0.2729, 0.25], ["Ga", "4a", 0, 0, 0], ["F", "4b", 0, 0.5, 0], ["F", "4c", 0, 0.0336, 0.25], ["F", "8f", 0, 0.1372, 0.5527]], "relaxed_in": "r²SCAN", "starting_structure": "a calculated one, made by putting other elements into a structure from the Materials Project or the Crystallography Open Database and relaxing it with the learned potential PET-OMat"}, "ground_state": {"method": "r²SCAN", "program": "our DFT code", "energy_above_hull_meV_per_atom": 29, "magnetic_order": "none"}, "notes_on_the_results": {"notes": ["The band edges are HSE06's, by our DFT code, 3.7 eV apart. Aligned by the mean electrostatic potential, HSE06's valence-band top lies 0.32 eV below r²SCAN's, and its conduction-band bottom 0.38 eV above r²SCAN's, whose gap is 2.97 eV with the supercell's settings. Unless it is said below, a deep level stays put while those edges move, so its depth changes by that edge's shift.", "The defect's levels aren't settled, since at a charge of −1 the whole cell rearranged. Started from the same rearrangement, the perfect supercell falls by 0.21 eV in PBEsol, so at the search's rough settings the crystal itself isn't stable.", "The study goes on without counting those runs of the defect, so none of the numbers below is settled. That leaves no calculated state at a charge of −1, though one there may be stable. It may lie far lower, so any formation energy below may be far too high, and any charge beyond those that were calculated is a guess. Started from the distortion around one of the defect's states, the perfect supercell falls by 0.22 eV in PBEsol, and each state's energy may hold a gain of that kind. As the Fermi level rises through the gap, the defect's charge goes from +1 to 0. (+1/0) lies 2.63 eV above the valence-band top and 1.03 eV below the conduction-band bottom.", "At a charge of +1, its 2 nearest Ga (at first 1.93 Å away) move about 0.2 Å outwards. At a charge of 0, with one unpaired electron and 51% of the atoms' spin on two Ga, its 2 nearest Ga (at first 1.93 Å away) move about 0.2 Å inwards.", "Formation energy, not settled: 1.14 eV with the Fermi level in mid-gap (−0.69 eV at the valence-band top and 1.94 eV at the conduction-band bottom), under the conditions of growth that favour the defect most, with a chemical potential, counted from the element at 0 K, of −3.75 eV for F, in equilibrium with elemental In, solid GaF₃ from the Materials Project and solid InGaF₆ from Alexandria. Where the energy is below zero, the defect would form until it had moved the Fermi level. These energies put the crystal 28 meV per atom above its competing phases of other formulas, which is within the functional's error, so it is taken as level with them, which narrows the chemical potentials' range or fixes them.", "At a charge of 0 the defect can capture a hole from the valence-band top, which frees 2.63 eV. Its luminescence isn't settled, since its levels aren't, so these numbers are only for information. The atoms then move, by 6.5 amu^½ Å in mass-weighted distance, and give 2.24 eV to phonons, so the emission peaks at 0.39 eV. Of that relaxation, 0.55 eV is the correction for the cell's size, mostly for the ions' polarisation beyond it. The motion and its forces are only those within the cell. By the forces that set off that motion, the phonons' mean energy is 32 meV, and so the Huang–Rhys factor is 70. That makes the band 0.63 eV wide at half its height in the cold, and 0.85 eV at 300 K. The two states' parabolas cross 0.02 eV up, which is the classical barrier to capture without light. Any error in HSE06's gap passes into these energies.", "At a charge of −1 at least one starting structure didn't settle, or rearranged the whole cell, and is left out. It didn't settle on every site, so a lower one may have been missed.", "These further numbers aren't settled. A state at a charge of −1 isn't counted, since the whole cell rearranged. If it is counted, then by r²SCAN's own states, at +1, 0 and −1, (+1/−1) lies 1.75 eV above the valence-band top. A rearranged cell's energy may include the 0.21 eV that the perfect supercell gains too. The formation energy in mid-gap is then 0.98 eV, under the conditions of growth that favour the defect most.", "The remaining notes are on the crystal's structure and ground state.", "The crystal lies 29 meV per atom above another structure of this formula, one from OQMD in space group C2/c."]}, "run_times": {"this_property": ["Our DFT code, r²SCAN single point, 2 runs (12 atoms): 7 s (48 k-points) and 14 s (240 k-points) on 4 vCPUs (AMD EPYC).", "Our DFT code, HSE06 single point with band energies (12 atoms, 48 k-points, bands at 3 k-points): 48 s on 16 vCPUs (AMD EPYC).", "Our DFT code, r²SCAN single point with band energies (12 atoms, 108 k-points, bands at 4 k-points): 10 s on 4 vCPUs (AMD EPYC).", "Our DFT code, r²SCAN DFPT Γ-point phonons, permittivity and Born charges with their ground state (12 atoms, 48 k-points, further k-points of its own for the field's response): 24 s on 16 vCPUs (AMD EPYC).", "pydefect, finite-size charge corrections, 10 runs: 2 to 3 s each on 4 vCPUs (AMD EPYC), summing to 27 s.", "Its runs, timed or not, include those on the perfect crystal, and any on an element, but not those behind its hull of competing phases."]}}